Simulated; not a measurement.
{"formula": "Na2MgS2", "space_group": "Ibam", "property": "Bader charges", "method": {"name": "r²SCAN, with Bader's analysis of the density", "program": "our DFT code", "known_error": "In our tests on over 100 crystals, our DFT code's and VASP's mean charges of an element differed by 0.01 e in the median, and by about 0.3 e at most, in perchlorates, where our DFT code's match a calculation with all the electrons."}, "notes": ["A Bader charge is not an oxidation state: in a salt it's usually smaller, and in an alloy it also counts how the atoms share the space.", "Our own script averages the atoms' charges, and gives any maximum of the density on a bond between two like atoms of a non-metal or metalloid to those atoms.", "The remaining notes are on the crystal's structure and ground state.", "The gap in r²SCAN is typically 20 to 30% too narrow, by our tests."], "values": {"mean_charges_e": {"Na": 0.86, "Mg": 1.66, "S": -1.69}, "mean_basin_volumes_Å3": {"Na": 10.3, "Mg": 6.1, "S": 42.6}}, "structure": {"cell": {"a": 6.729, "b": 10.85, "c": 6.135}, "sites": [["Na", "8j", 0.131, 0.3558, 0], ["Mg", "4a", 0, 0, 0.25], ["S", "8j", 0.2208, 0.1089, 0]], "relaxed_in": "r²SCAN", "starting_structure": "a calculated one, made by putting other elements into a structure from the Materials Project or the Crystallography Open Database and relaxing it with the learned potential PET-OMat"}, "ground_state": {"method": "r²SCAN", "program": "our DFT code", "energy_above_hull_meV_per_atom": 27, "magnetic_order": "none"}, "run_times": {"this_property": ["Our DFT code, r²SCAN single point with Bader charges (10 atoms, 180 k-points): 13 s on 4 vCPUs (Intel Xeon)."]}}